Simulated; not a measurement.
{"formula": "RbMgAuS2", "space_group": "Cmme", "property": "effective masses", "method": {"name": "r²SCAN+rVV10 without spin–orbit coupling or phonons, as the bare bands' conductivity masses, averaged over each edge's carriers at 300 K", "program": "The DFT code and BoltzTraP2 26.3.1", "known_error": "In our tests against HSE06 with spin–orbit coupling, r²SCAN's mean masses were 8% off for the electrons of 12 semiconductors and 13% off for the holes of nine, which were mostly too light."}, "notes": ["A carrier's mass is the harmonic mean over directions.", "The distance to the next band is the least at one k-point, among the states within 0.1 eV of the edge.", "Spin–orbit coupling on its heavy atoms can change the masses markedly.", "Coordinates of k are in the reciprocal axes of the conventional cell.", "The remaining notes are on the crystal's structure and ground state.", "The gap in r²SCAN+rVV10 is typically 20 to 30% too narrow, by our tests.", "With spin–orbit coupling a gap in r²SCAN+rVV10 is usually too narrow, so it needn't be nearer the real one than the gap without."], "structure": {"cell": {"a": 6.29, "b": 13.728, "c": 5.797}, "sites": [["Rb", "4g", 0, 0.25, 0.2798], ["Mg", "4a", 0.25, 0, 0], ["Au", "4d", 0, 0, 0.5], ["S", "8m", 0, 0.1116, 0.8014]], "relaxed_in": "r²SCAN+rVV10", "starting_structure": "a calculated one, made by putting other elements into a structure from the Materials Project or the Crystallography Open Database and relaxing it with the learned potential PET-OMat"}, "values": {"electron_mass_mₑ": 0.44, "electron_masses_by_direction_mₑ": {"along c": 0.37, "along b": 0.47, "along a": 0.48}, "electron_density_of_states_mass_mₑ": 0.45, "effective_density_of_conduction_states_at_300_K_per_cm3": 7.6e+18, "conduction_bottom_at": "zone-boundary point k = (0, 1, 0)", "distance_to_the_next_conduction_band_eV": 0.57, "hole_mass_mₑ": 0.57, "hole_masses_by_direction_mₑ": {"along a": 0.22, "along c": 1.4, "along b": 37}, "hole_density_of_states_mass_mₑ": 2.1, "effective_density_of_valence_states_at_300_K_per_cm3": 7.5e+19, "valence_top_at": "Γ", "distance_to_the_next_valence_band_eV": 0.35}, "ground_state": {"method": "r²SCAN+rVV10", "program": "dft", "energy_above_hull_meV_per_atom": 15, "magnetic_order": "none"}, "notes_on_the_results": {"notes": ["The valence band comes within 0.02 eV of its top at the zone-boundary point k = (0, 1, 0) too."]}, "run_times": {"this_property": ["r²SCAN+rVV10 single point with band energies (10 atoms, 36 k-points, bands at 50 k-points): 22 s on 4 vCPUs (Intel Xeon).", "r²SCAN+rVV10 single point with band energies, 5 runs (10 atoms, 36 k-points): from 6 s (bands at 255 k-points) to 21 s (bands at 320 k-points) on 16 vCPUs (Intel Xeon), summing to 77 s.", "BoltzTraP2, band interpolation and Boltzmann transport (10 atoms, 5 bands, 714 irreducible k-points): 20 s on 4 vCPUs (AMD EPYC).", "Together these used 23 vCPU-minutes."]}}